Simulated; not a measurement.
{"material": "amorphous SiO₂/largely crystalline HfO₂ with an oxide layer of 50% Pa and 50% Ta, at 3.6×10¹⁴ cations/cm²", "family": "thinner and thicker dipole layers between amorphous silica and largely crystalline hafnia", "design": {"dopant": "Ta", "codopant": "Pa", "share": 50, "cations": 4}, "added_cations_1e14_per_cm2": {"Pa": 1.81, "Ta": 1.81}, "method": "Learned potentials made this structure. NEP89 quenched the two films, and PET-MAD relaxed them, and then, with every mass set to 25 u, melted the middle of the stack at 5000 K, held it at 3200 K for 4.5 ps, cooled it to 1400 K in 9 ps and then to 100 K, and relaxed it. r²SCAN at 500 eV (PAW, Γ point, dipole correction) then relaxed it for up to 12 steps, towards 0.12 eV/Å. Atoms tagged 0 stayed where the potentials put them, and those tagged 2 moved as one body. The undoped stacks' and crystalline oxides' values were calculated beforehand in the DFT code, with the same PAW files. A threshold shift is the vacuum step of a blank, which is the same stack with a layer of HfO₂, less this stack's. The blank's layer has as many cations as this one. What HSE06 adds to the blank is taken from a blank with eight. No cell was tested for whether bonds still join the silica to the hafnia.", "check_against_measurements": "At this dose the method failed its check. With La, Al and Y, mean shifts from the blank were 0.165 V off, where predicting no shift gives 0.166, though the three came out in the measured order. From the stack with no layer, which wasn't the check's zero, they were 0.05 V off. The measured values were interpolated or scaled from other doses, and the other elements and quantities are unchecked at this one. No measured shift was compared for Pa. Measured with Ta alone, in other stacks: about +0.1 V from a cap of unknown dose (Sato et al., VLSI Symposium 2008).", "limits": "There is no silicon channel, gate metal or fixed charge, and the layer was put at the interface by hand. The potentials have no explicit long-range electrostatics. PET-MAD's energies favour large dipoles more than r²SCAN's do, so it probably exaggerates differences between layers. The slab's free faces can set its gap. The melt's height is fixed by an assumed volume for each oxide, which the added thickness mostly repeats.", "note": "This is one small glass. Its step scatters from glass to glass by 0.6 to 1.2 V, depending on the layer, so only the mean of many is a prediction. A state's shares are as the DFT code divides it among the atoms, and another division would give other shares.", "zero_of_the_shifts": "The blank only adds HfO₂ to HfO₂, which should shift nothing, yet its vacuum step lies 0.21 ± 0.05 V from that of the stack with no layer, for an unknown cause. So the zero of these shifts is unsure by about that much, and those from the blank were mostly more negative than the measured ones.", "threshold_shift_of_all_cells_V": {"mean": -0.216, "standard_error": 0.064, "cells": 125, "mean_from_the_stack_with_no_layer": -0.003}, "r2SCAN": {"vacuum_step_hafnia_less_silica_eV": -1.667, "slab_gap_eV": 3.227, "highest_filled_state_shares": {"O": 0.96, "Si": 0.03, "Hf": 0.01, "Pa": 0.0, "Ta": 0.0}, "lowest_empty_state_shares": {"O": 0.1, "Si": 0.0, "Hf": 0.01, "Pa": 0.89, "Ta": 0.0}, "threshold_shift_V": 0.75, "largest_force_left_eV_per_angstrom": 0.103, "dopants": {"Pa": {"effective_coordination_number": 5.65, "oxygen_bond_angstrom": 2.171, "share_of_its_oxygens_on_Si": 0.27, "share_of_its_oxygens_on_Hf": 0.55}, "Ta": {"effective_coordination_number": 3.93, "oxygen_bond_angstrom": 1.876, "share_of_its_oxygens_on_Si": 0.62, "share_of_its_oxygens_on_Hf": 0.25}}, "Si_O_Si_bridges": 41, "oxygens_on_one_Si": 14, "O_O_bonds": 0}, "structure_from_the_learned_potentials": {"cell_angstrom": [10.5, 10.5, 28.0], "elements": "O Si O O O O O O Si Si O O O Si O O O Si O O Si O O O Si Si O Si Si Si Si O O O O O O Si Si O Si O Si O O O O O Si Si O O O Si O O O Si O O Si O Si O O Si Si O O O O O Hf O O O Hf O O O O O O O O O Hf O Hf O O O O O O O Hf O O O O O Hf O Hf O O O Hf O Hf Hf Hf O O O Hf O Hf Hf O O O Hf Hf O Hf O Hf O O Hf O O O Hf O Hf Hf Hf O Hf O O O O O Pa Ta O O O O O Ta O Pa O", "tags": "11000011000111110101000110110001100010001001010111000100100101010110100021211122221122221212212211122111121222221212111121122122212211111212211111111111111111", "positions_angstrom": [[9.199, 6.504, 11.872], [0.87, 1.026, 9.258], [7.84, 9.416, 5.601], [8.157, 5.403, 7.391], [1.144, 0.239, 5.848], [3.814, 4.537, 5.588], [5.81, 9.029, 10.393], [6.446, 1.02, 9.751], [5.002, 1.686, 6.124], [2.759, 5.348, 6.551], [5.724, 2.92, 5.378], [0.971, 4.075, 14.709], [2.228, 1.992, 15.652], [2.136, 2.965, 14.385], [9.98, 8.125, 9.941], [4.531, 9.007, 12.621], [7.448, 3.324, 8.899], [9.944, 6.501, 10.468], [1.737, 1.59, 7.97], [1.683, 2.103, 13.04], [8.158, 5.497, 5.763], [0.932, 2.723, 5.65], [3.029, 6.828, 5.97], [9.283, 5.284, 9.579], [1.1, 5.699, 14.5], [9.995, 9.21, 8.654], [8.165, 9.738, 9.979], [1.655, 5.173, 11.664], [6.322, 9.556, 6.167], [4.019, 7.942, 6.585], [8.679, 4.283, 8.441], [5.152, 5.695, 9.981], [1.04, 6.166, 10.548], [1.177, 5.092, 6.45], [6.14, 9.698, 7.785], [0.122, 8.522, 5.605], [9.82, 1.406, 11.949], [4.744, 5.787, 8.447], [5.435, 4.437, 5.832], [9.903, 0.354, 8.703], [7.338, 10.155, 14.235], [5.652, 0.36, 5.507], [0.051, 3.935, 6.228], [5.52, 4.52, 12.306], [9.838, 3.474, 7.622], [5.011, 3.153, 10.012], [8.956, 8.503, 7.641], [0.9, 10.303, 10.458], [0.628, 2.433, 11.846], [6.085, 2.421, 9.054], [4.578, 7.365, 8.022], [5.369, 8.294, 5.753], [9.338, 4.465, 5.274], [6.072, 8.889, 11.993], [8.583, 6.984, 5.363], [2.973, 9.179, 6.495], [1.038, 2.273, 10.261], [1.333, 9.26, 6.452], [5.412, 1.902, 7.669], [3.073, 4.538, 11.196], [9.041, 8.372, 6.019], [5.826, 9.806, 14.853], [1.845, 1.586, 6.35], [7.039, 10.136, 12.597], [5.596, 4.886, 7.394], [4.679, 4.449, 10.95], [6.639, 9.97, 9.364], [3.397, 1.702, 5.941], [2.97, 9.312, 15.323], [3.217, 5.222, 8.134], [0.969, 8.95, 8.008], [6.674, 5.241, 5.133], [6.467, 7.717, 22.44], [9.652, 9.03, 12.67], [10.423, 5.978, 22.814], [9.17, 5.958, 19.268], [8.072, 9.344, 17.347], [4.08, 2.42, 19.215], [2.365, 9.475, 22.861], [5.17, 9.466, 22.81], [2.683, 4.219, 21.037], [10.464, 4.23, 20.85], [6.737, 0.427, 16.98], [1.706, 0.373, 18.058], [2.365, 5.969, 22.855], [7.939, 0.72, 21.049], [6.465, 0.718, 22.437], [7.611, 9.471, 22.867], [10.089, 4.203, 18.685], [10.47, 0.722, 20.853], [6.776, 7.616, 12.644], [10.415, 2.482, 22.804], [2.689, 0.72, 21.046], [5.928, 4.841, 16.678], [5.22, 7.712, 20.852], [7.942, 7.724, 21.056], [2.754, 2.256, 17.522], [3.471, 4.212, 17.413], [6.742, 9.459, 18.965], [5.213, 4.216, 20.844], [2.359, 2.474, 22.856], [9.261, 0.669, 17.099], [5.532, 0.726, 18.691], [9.518, 9.443, 19.062], [8.618, 7.268, 13.617], [10.472, 7.736, 20.861], [4.131, 7.723, 17.198], [7.936, 4.226, 21.044], [3.803, 5.969, 21.327], [7.606, 2.471, 22.855], [9.054, 5.974, 21.34], [1.216, 4.223, 22.433], [7.652, 6.025, 16.923], [5.218, 0.713, 20.849], [4.136, 9.474, 19.16], [5.168, 5.962, 22.806], [5.518, 7.725, 18.724], [8.816, 4.233, 17.074], [10.439, 7.501, 18.73], [5.218, 4.302, 18.604], [5.164, 2.47, 22.803], [6.442, 2.616, 18.258], [1.015, 5.664, 18.404], [1.221, 7.724, 22.444], [1.216, 0.723, 22.438], [4.023, 6.042, 19.198], [3.805, 9.47, 21.332], [7.611, 5.967, 22.864], [9.049, 2.475, 21.33], [8.213, 8.962, 14.932], [10.421, 9.482, 22.824], [3.8, 2.47, 21.326], [4.154, 0.73, 17.233], [1.683, 8.074, 17.981], [8.031, 1.048, 14.631], [10.405, 0.898, 18.702], [9.15, 2.445, 19.256], [6.461, 4.219, 22.432], [3.013, 9.488, 17.371], [9.058, 9.475, 21.344], [2.69, 7.722, 21.049], [2.726, 6.188, 17.485], [3.567, 3.736, 14.241], [6.554, 5.93, 18.776], [1.862, 5.951, 13.067], [0.484, 4.042, 11.908], [6.702, 7.84, 17.024], [5.443, 4.778, 14.451], [4.437, 8.629, 14.453], [6.34, 2.941, 14.919], [10.186, 6.446, 14.536], [0.968, 2.757, 18.307], [4.633, 6.797, 14.562], [9.207, 7.573, 17.181], [9.617, 10.119, 11.273], [2.074, 6.243, 15.662], [7.668, 2.248, 16.376], [7.467, 5.964, 14.868]]}, "structure_after_r2SCAN": {"cell_angstrom": [10.5, 10.5, 28.0], "elements": "O Si O O O O O O Si Si O O O Si O O O Si O O Si O O O Si Si O Si Si Si Si O O O O O O Si Si O Si O Si O O O O O Si Si O O O Si O O O Si O O Si O Si O O Si Si O O O O O Hf O O O Hf O O O O O O O O O Hf O Hf O O O O O O O Hf O O O O O Hf O Hf O O O Hf O Hf Hf Hf O O O Hf O Hf Hf O O O Hf Hf O Hf O Hf O O Hf O O O Hf O Hf Hf Hf O Hf O O O O O Pa Ta O O O O O Ta O Pa O", "tags": "11000011000111110101000110110001100010001001010111000100100101010110100021211122221122221212212211122111121222221212111121122122212211111212211111111111111111", "positions_angstrom": [[9.134, 6.521, 11.837], [0.86, 1.027, 9.249], [7.84, 9.416, 5.601], [8.157, 5.403, 7.391], [1.144, 0.239, 5.848], [3.814, 4.537, 5.588], [5.728, 8.991, 10.326], [6.395, 1.02, 9.766], [5.002, 1.686, 6.124], [2.759, 5.348, 6.551], [5.724, 2.92, 5.378], [0.836, 4.055, 14.553], [2.027, 1.968, 15.549], [2.023, 2.952, 14.288], [9.945, 8.158, 9.951], [4.324, 8.849, 12.509], [7.448, 3.324, 8.899], [9.899, 6.522, 10.448], [1.737, 1.59, 7.97], [1.634, 2.111, 12.919], [8.158, 5.497, 5.763], [0.932, 2.723, 5.65], [3.029, 6.828, 5.97], [9.259, 5.291, 9.574], [0.954, 5.683, 14.388], [9.995, 9.21, 8.654], [8.115, 9.777, 10.006], [1.597, 5.195, 11.588], [6.322, 9.556, 6.167], [4.019, 7.942, 6.585], [8.679, 4.283, 8.441], [5.137, 5.697, 9.985], [1.0, 6.21, 10.488], [1.177, 5.092, 6.45], [6.14, 9.698, 7.785], [0.122, 8.522, 5.605], [9.744, 1.437, 11.902], [4.744, 5.787, 8.447], [5.435, 4.437, 5.832], [9.903, 0.354, 8.703], [7.039, 10.034, 14.202], [5.652, 0.36, 5.507], [0.051, 3.935, 6.228], [5.441, 4.462, 12.283], [9.838, 3.474, 7.622], [4.976, 3.155, 9.977], [8.956, 8.503, 7.641], [0.906, 10.331, 10.464], [0.542, 2.468, 11.77], [6.076, 2.421, 9.05], [4.578, 7.365, 8.022], [5.369, 8.294, 5.753], [9.338, 4.465, 5.274], [5.883, 8.77, 11.926], [8.583, 6.984, 5.363], [2.973, 9.179, 6.495], [0.949, 2.319, 10.193], [1.333, 9.26, 6.452], [5.412, 1.902, 7.669], [3.018, 4.553, 11.141], [9.041, 8.372, 6.019], [5.532, 9.668, 14.821], [1.845, 1.586, 6.35], [6.764, 10.028, 12.584], [5.596, 4.886, 7.394], [4.624, 4.44, 10.91], [6.593, 9.971, 9.37], [3.397, 1.702, 5.941], [2.658, 9.195, 15.218], [3.217, 5.222, 8.134], [0.969, 8.95, 8.008], [6.674, 5.241, 5.133], [6.169, 7.572, 22.347], [9.495, 9.062, 12.663], [10.126, 5.834, 22.72], [8.884, 5.822, 19.162], [7.799, 9.214, 17.298], [3.797, 2.269, 19.127], [2.068, 9.33, 22.768], [4.872, 9.321, 22.717], [2.386, 4.074, 20.944], [10.167, 4.085, 20.757], [6.5, 0.311, 16.946], [1.426, 0.24, 17.938], [2.068, 5.824, 22.762], [7.642, 0.575, 20.956], [6.168, 0.573, 22.344], [7.314, 9.326, 22.773], [9.833, 4.063, 18.611], [10.173, 0.577, 20.76], [6.629, 7.497, 12.537], [10.118, 2.337, 22.711], [2.392, 0.575, 20.952], [5.606, 4.867, 16.602], [4.923, 7.567, 20.759], [7.645, 7.58, 20.963], [2.484, 2.114, 17.442], [3.188, 4.074, 17.356], [6.452, 9.328, 18.91], [4.915, 4.071, 20.751], [2.062, 2.329, 22.762], [9.028, 0.516, 17.01], [5.234, 0.591, 18.605], [9.233, 9.301, 18.983], [8.447, 7.225, 13.572], [10.175, 7.591, 20.768], [3.875, 7.612, 17.104], [7.639, 4.081, 20.95], [3.506, 5.824, 21.234], [7.309, 2.326, 22.762], [8.757, 5.83, 21.247], [0.918, 4.078, 22.34], [7.424, 5.919, 16.926], [4.921, 0.568, 20.756], [3.844, 9.342, 19.07], [4.871, 5.817, 22.712], [5.232, 7.602, 18.648], [8.565, 4.113, 17.015], [10.175, 7.36, 18.643], [4.944, 4.178, 18.508], [4.867, 2.325, 22.709], [6.14, 2.505, 18.147], [0.727, 5.524, 18.274], [0.924, 7.58, 22.35], [0.919, 0.578, 22.345], [3.742, 5.92, 19.113], [3.508, 9.325, 21.239], [7.314, 5.822, 22.771], [8.752, 2.33, 21.237], [7.943, 8.858, 14.889], [10.124, 9.338, 22.731], [3.502, 2.325, 21.233], [3.879, 0.58, 17.134], [1.428, 7.929, 17.931], [7.712, 0.927, 14.602], [10.147, 0.752, 18.628], [8.862, 2.295, 19.145], [6.164, 4.074, 22.339], [2.727, 9.344, 17.262], [8.761, 9.33, 21.251], [2.393, 7.577, 20.955], [2.469, 6.058, 17.414], [3.459, 3.71, 14.194], [6.281, 5.787, 18.742], [1.756, 5.986, 12.99], [0.412, 4.078, 11.83], [6.456, 7.709, 16.991], [5.334, 4.753, 14.399], [4.139, 8.525, 14.35], [6.287, 2.961, 14.984], [10.036, 6.416, 14.451], [0.691, 2.606, 18.225], [4.451, 6.718, 14.482], [8.956, 7.447, 17.092], [9.59, 10.13, 11.25], [1.899, 6.194, 15.58], [7.511, 2.099, 16.373], [7.311, 5.902, 14.84]]}, "run_times": ["melt and quench of 2 cells with the learned potential PET-MAD, 64 runs (158 atoms): 1,996 to 6,061 s each on 4 vCPUs (AMD EPYC, Intel Xeon).", "r²SCAN relaxation, 128 runs (158 atoms): 222 to 3,724 s each on 16 vCPUs (AMD EPYC, Intel Xeon).", "HSE06 single point, 4 runs (158 atoms): 370 to 707 s each on 16 vCPUs (AMD EPYC, Intel Xeon)."]}